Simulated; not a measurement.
{"formula": "Co3SnGe2", "space_group": "P6/mmm", "property": "phonon-limited electrical resistivity", "method": {"name": "Harmonic phonons and their coupling to the electrons by linear response in PBEsol, with spin–orbit coupling, and then the Boltzmann equation, whose result our own script scales to the converged plasma energy", "program": "dft", "known_error": "In our tests on 16 heavy metals it gave 0.6 to 1.3 times the measured resistivities, and typically 0.85 times."}, "notes": ["The mesh of phonons stands for a supercell 11 Å wide. The electrons' smearing of 0.4 eV, with which the phonons were calculated, can hide a weak charge-density wave. For the sums over the Fermi surface, the phonons and their coupling were interpolated onto a much denser mesh.", "The resistivity that is given without an axis is the inverse of the conductivity's mean over directions, the mean free path is a mean too, and the plasma energy a root mean square.", "In our tests on 19 superconductors, which were without spin–orbit coupling, λ in PBEsol missed the value inferred from experiment by a factor of 1.4 on average.", "It's in PBEsol since we don't run r²SCAN's linear response with spin–orbit coupling.", "The remaining notes are on the crystal's structure and ground state.", "r²SCAN puts the magnetic metals Cr, Fe and Co too low in energy beside many of their compounds, so one that has been made can seem unstable, most of all where that element is among its competing phases. r²SCAN puts grey tin, the reference for Sn, about 0.1 eV per atom too far below white tin, the metal (against the real difference in Mehl et al., arXiv:2010.07168). So a metal's formation energy can be about 0.1 eV too high for each Sn atom, as our fit to measured intermetallics also finds, with a wide scatter. That changes its energy above the hull only where elemental Sn is a competing phase."], "caution": "Some of these results are doubtful; see the notes after them.", "values": {"resistivity_300K_microohm_cm": 9.0, "resistivity_by_axis_300K_microohm_cm": {"a": 54, "c": 3.4}, "resistivity_rise_300K_percent_per_K": 0.36, "resistivity_77K_microohm_cm": 1.4, "resistivity_of_8nm_wire_along_best_of_three_axes_300K_microohm_cm": 5.3, "current_weighted_mean_free_path_300K_nm": 12, "drude_lifetime_300K_fs": 22, "electronic_thermal_conductivity_by_wiedemann_franz_300K_W_per_m_K": 81, "plasma_energy_eV": 5.0, "plasma_energy_by_axis_eV": {"a": 2.5, "c": 7.9}, "root_mean_square_fermi_speed_1e6_m_per_s": 0.62, "states_of_both_spins_at_fermi_level_per_eV_per_atom": 0.35, "electron_phonon_coupling_lambda": 0.25, "transport_electron_phonon_coupling": 0.21, "phonon_energy_below_which_half_of_the_transport_coupling_lies_meV": 15, "phonon_energy_below_which_half_of_the_resistivity_at_77K_lies_meV": 14}, "structure": {"cell": {"a": 5.121, "c": 3.779}, "sites": [["Co", "3f", 0.5, 0, 0], ["Sn", "1a", 0, 0, 0], ["Ge", "2d", "1/3", "2/3", 0.5]], "relaxed_in": "r²SCAN", "starting_structure": "a guess, made by putting other elements into another crystal's structure, and relaxing or resizing it with learned potentials"}, "ground_state": {"method": "r²SCAN", "program": "dft", "energy_above_hull_meV_per_atom": 7, "magnetic_order": "none"}, "notes_on_the_results": {"notes": ["The values aren't for the structure given, but for the one to which it relaxes again in PBEsol without spin–orbit coupling, where its volume is 1.0% smaller.", "In μΩ cm, the resistivity is 1207 times the transport coupling, λ_tr, over the square of the plasma energy in eV, times 0.96 for how fully 300 K excites the phonons, and times 0.91 for the rest: the current favours the states that scatter least, and the bands change within kT of the Fermi level. The rise with temperature and the value at 77 K are by Ziman's formula, which at 77 K lay 10 to 80% above the full Boltzmann equation in our tests.", "The wire is a square one along c, the best of three directions at right angles, whose walls scatter every electron diffusely. Wires in other directions may differ: in our two tests on cubic metals, they gave up to 7% more in NiAl, and about twice as much in ReO₃.", "The mean free path isn't scaled to the converged plasma energy, and its convergence with the mesh for the Fermi surface wasn't checked. With an eighth of the points on the mesh for the Fermi surface, the resistivity comes out 2% higher, and changes by up to 2% along single directions, and the wire's differs by 1%. The full mesh's density of states is within 3% of the converged one. The phonons' own mesh wasn't refined. The phonons were calculated directly at none of the wavevectors that would double the primitive cell, so an instability there could be missed."]}, "run_times": {"this_property": ["PBEsol single point, 2 runs (6 atoms): 7 s (1,300 k-points) and 8 s (150 k-points) on 4 vCPUs (Intel Xeon).", "PBEsol relaxation (6 atoms, 640 k-points, 5 steps): 8 s on 4 vCPUs (Intel Xeon 6975P-C).", "PBEsol+SOC DFPT electron–phonon coupling with its ground state, Boltzmann resistivity and Eliashberg equations (6 atoms, 9×9×9 k-mesh, 3×3×3 q-mesh, 22×22×22 fine k- and q-mesh): 15 min on 60 vCPUs (AMD EPYC).", "Together these used 15 vCPU-hours."]}}